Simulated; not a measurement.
{"material": "amorphous SiO₂/largely crystalline HfO₂ with an oxide layer of 50% Ba and 50% Y", "family": "dipole layers between amorphous silica and largely crystalline hafnia", "design": {"dopant": "Y", "codopant": "Ba", "share": 50}, "added_cations_1e14_per_cm2": {"Ba": 3.63, "Y": 3.63}, "method": "Learned potentials made this structure. NEP89 quenched the two films, and PET-MAD relaxed them, and then, with every mass set to 25 u, melted the middle of the stack at 5000 K, held it at 3200 K for 4.5 ps, cooled it to 1400 K in 9 ps and then to 100 K, and relaxed it. r²SCAN at 500 eV (PAW, Γ point, dipole correction) then relaxed it for up to 12 steps, towards 0.12 eV/Å. Atoms tagged 0 stayed where the potentials put them, and those tagged 2 moved as one body. The undoped stacks' and crystalline oxides' values were calculated beforehand in the DFT code, with the same PAW files. A threshold shift is the vacuum step of a blank, which is the same stack with a layer of HfO₂, less this stack's.", "check_against_measurements": "This method missed its check: for six elements, differences between mean shifts were 0.32 V off, where 0.25 was allowed and predicting no change gives 0.44. That supports a large change's direction, and not its size. The other quantities are unchecked. No measured shift was compared for Ba. Measured with Y alone, in other stacks: −0.14 V for 0.1 nm of its oxide, and −0.22 V for 0.7 nm (Zheng et al., IEEE Transactions on Electron Devices, 2022).", "limits": "There is no silicon channel, gate metal or fixed charge, and the layer was put at the interface by hand. The potentials have no explicit long-range electrostatics. PET-MAD's energies favour large dipoles more than r²SCAN's do, so it probably exaggerates differences between layers. The slab's free faces can set its gap. The melt's height is fixed by an assumed volume for each oxide, which the added thickness mostly repeats.", "note": "This is one small glass. Its step scatters from glass to glass by 0.6 to 1.2 V, depending on the layer, so only the mean of many is a prediction. A state's shares are as the DFT code divides it among the atoms, and another division would give other shares.", "zero_of_the_shifts": "The blank only adds HfO₂ to HfO₂, which should shift nothing, yet its vacuum step lies 0.26 ± 0.05 V from that of the stack with no layer, for an unknown cause. So the zero of these shifts is unsure by about that much, and those from the blank were mostly more negative than the measured ones.", "threshold_shift_of_all_cells_V": {"mean": -1.091, "standard_error": 0.063, "cells": 128, "mean_from_the_stack_with_no_layer": -0.827}, "r2SCAN": {"vacuum_step_hafnia_less_silica_eV": -1.037, "slab_gap_eV": 4.17, "highest_filled_state_shares": {"O": 0.94, "Si": 0.0, "Hf": 0.06, "Y": 0.0, "Ba": 0.0}, "lowest_empty_state_shares": {"O": 0.49, "Si": 0.01, "Hf": 0.45, "Y": 0.03, "Ba": 0.02}, "threshold_shift_V": -0.134, "largest_force_left_eV_per_angstrom": 0.063, "dopants": {"Ba": {"effective_coordination_number": 5.89, "oxygen_bond_angstrom": 2.759, "share_of_its_oxygens_on_Si": 0.32, "share_of_its_oxygens_on_Hf": 0.76}, "Y": {"effective_coordination_number": 5.37, "oxygen_bond_angstrom": 2.271, "share_of_its_oxygens_on_Si": 0.24, "share_of_its_oxygens_on_Hf": 0.82}}, "Si_O_Si_bridges": 44, "oxygens_on_one_Si": 9, "O_O_bonds": 0}, "structure_from_the_learned_potentials": {"cell_angstrom": [10.5, 10.5, 29.0], "elements": "O O O O O Si Si O O O O O O O Si O O Si O O O Si Si Si Si O O Si O O O Si O Si O O O O O O O Si O O O Si O Si O O Si Si O O Si O Si O O Si Si O O O Si O Si O O Si O Si Hf Hf Hf Hf Hf O O O O Hf O O Hf O Hf Hf Hf O O O O Hf O Hf O O O O O O O O O O O O O O O Hf Hf O Hf O Hf O O O Hf O Hf O O O O Hf O Hf O Hf Hf Hf O O O O O O O O O Hf O Y O Y Ba O O O Ba O O O O Ba O Y Ba Y", "tags": "111011110011111000011110100010110000011011011000010000010010110001100001212121212122212122111222111222212211211212212212111122111111212212212211111111111111111111", "positions_angstrom": [[3.195, 8.615, 14.372], [2.12, 7.527, 10.151], [2.106, 5.003, 9.862], [6.349, 4.383, 5.537], [6.776, 8.724, 9.382], [4.451, 6.352, 12.17], [1.652, 6.112, 11.056], [5.291, 7.51, 11.333], [3.03, 7.819, 5.89], [0.044, 4.913, 8.268], [0.093, 0.387, 9.591], [10.317, 2.61, 12.758], [0.815, 0.021, 12.105], [4.926, 4.926, 11.619], [4.318, 7.546, 14.871], [4.617, 9.996, 6.058], [5.6, 1.878, 5.544], [1.66, 4.864, 8.324], [2.139, 3.711, 7.292], [2.85, 6.446, 12.178], [7.954, 7.184, 11.346], [8.078, 2.595, 10.473], [2.438, 8.786, 9.216], [7.954, 4.515, 5.802], [6.624, 7.415, 10.409], [3.749, 8.804, 8.238], [10.024, 2.492, 7.223], [2.183, 3.877, 5.671], [7.231, 2.455, 9.103], [4.959, 3.397, 7.617], [4.931, 6.554, 13.698], [1.285, 3.109, 12.195], [3.728, 3.622, 5.241], [8.817, 10.15, 5.938], [9.662, 0.844, 5.206], [1.021, 2.878, 5.076], [1.15, 9.013, 8.236], [7.195, 3.683, 11.374], [6.512, 6.397, 9.136], [2.187, 6.271, 7.729], [1.052, 4.7, 11.963], [5.544, 3.433, 11.542], [5.723, 0.973, 8.016], [9.518, 8.511, 9.768], [2.566, 10.155, 10.155], [6.803, 7.678, 8.088], [1.872, 5.429, 5.262], [10.202, 9.527, 8.72], [5.679, 7.827, 6.92], [3.707, 6.439, 15.914], [5.149, 3.364, 5.989], [10.038, 2.383, 5.595], [9.385, 9.998, 7.439], [8.171, 4.303, 7.417], [5.798, 0.552, 6.434], [4.97, 2.675, 10.184], [9.48, 3.697, 8.165], [8.848, 3.365, 5.055], [1.717, 2.16, 10.922], [4.233, 8.568, 6.724], [9.431, 7.987, 11.296], [9.381, 3.287, 9.771], [7.244, 10.468, 6.054], [8.555, 5.945, 5.285], [9.135, 7.288, 6.004], [5.237, 2.576, 12.838], [5.662, 2.419, 8.732], [8.223, 7.359, 7.363], [0.26, 7.228, 6.182], [1.817, 6.752, 6.218], [8.934, 8.699, 5.203], [1.306, 0.58, 10.677], [0.93, 1.314, 23.508], [3.322, 6.4, 17.856], [3.524, 3.064, 22.424], [7.91, 9.213, 18.661], [8.773, 6.564, 22.4], [8.764, 3.136, 20.302], [2.408, 4.812, 22.128], [8.782, 1.449, 17.725], [7.653, 4.815, 22.116], [7.2, 5.049, 17.104], [4.895, 3.068, 23.897], [7.337, 10.058, 23.934], [6.189, 1.312, 23.52], [9.023, 10.193, 20.067], [3.525, 6.566, 22.421], [7.604, 1.442, 15.993], [8.771, 10.064, 22.399], [2.082, 3.061, 23.945], [3.951, 8.358, 18.069], [9.112, 8.183, 17.47], [3.964, 1.304, 18.09], [6.19, 4.814, 23.517], [10.139, 3.063, 23.875], [0.934, 4.811, 23.51], [6.737, 7.804, 19.324], [6.029, 3.008, 19.504], [0.087, 4.47, 15.255], [4.934, 1.32, 21.938], [4.935, 8.314, 21.937], [7.338, 6.564, 23.931], [2.08, 6.564, 23.937], [5.576, 1.083, 15.465], [7.654, 8.313, 22.113], [10.182, 1.317, 21.919], [6.823, 3.339, 16.274], [10.206, 7.709, 14.874], [10.182, 8.318, 21.92], [8.259, 1.318, 11.444], [8.968, 2.184, 14.744], [6.191, 8.311, 23.515], [4.786, 4.5, 19.732], [7.338, 3.065, 23.933], [0.934, 8.315, 23.508], [3.888, 6.564, 20.099], [3.523, 10.067, 22.42], [4.894, 10.067, 23.892], [3.537, 2.893, 20.288], [2.079, 10.064, 23.941], [2.25, 2.46, 18.411], [9.19, 6.565, 20.336], [4.982, 1.319, 19.819], [1.888, 2.473, 16.464], [10.14, 6.565, 23.875], [4.894, 6.565, 23.897], [0.613, 3.406, 19.182], [4.947, 8.416, 19.836], [8.965, 5.001, 17.961], [0.562, 2.557, 14.966], [1.392, 6.656, 17.971], [9.756, 4.784, 19.803], [8.771, 3.065, 22.4], [9.775, 1.554, 19.413], [2.406, 1.316, 22.125], [10.182, 4.812, 21.922], [7.234, 9.97, 16.865], [2.409, 8.318, 22.127], [4.932, 4.818, 21.937], [6.017, 10.236, 19.103], [10.138, 10.07, 23.874], [7.653, 1.313, 22.122], [3.752, 10.05, 20.368], [9.382, 0.694, 13.098], [5.587, 8.421, 15.402], [10.272, 6.27, 16.513], [5.561, 5.55, 18.134], [1.068, 8.971, 13.772], [9.075, 4.999, 13.219], [1.083, 0.856, 18.955], [2.126, 2.854, 13.591], [0.335, 0.381, 14.577], [0.944, 8.743, 19.641], [3.3, 4.377, 18.259], [9.348, 9.044, 12.51], [7.856, 10.45, 14.276], [0.148, 6.913, 11.586], [5.525, 0.076, 13.036], [7.856, 6.208, 15.664], [5.002, 10.087, 16.904], [4.234, 3.367, 15.174], [8.087, 8.463, 15.417]]}, "structure_after_r2SCAN": {"cell_angstrom": [10.5, 10.5, 29.0], "elements": "O O O O O Si Si O O O O O O O Si O O Si O O O Si Si Si Si O O Si O O O Si O Si O O O O O O O Si O O O Si O Si O O Si Si O O Si O Si O O Si Si O O O Si O Si O O Si O Si Hf Hf Hf Hf Hf O O O O Hf O O Hf O Hf Hf Hf O O O O Hf O Hf O O O O O O O O O O O O O O O Hf Hf O Hf O Hf O O O Hf O Hf O O O O Hf O Hf O Hf Hf Hf O O O O O O O O O Hf O Y O Y Ba O O O Ba O O O O Ba O Y Ba Y", "tags": "111011110011111000011110100010110000011011011000010000010010110001100001212121212122212122111222111222212211211212212212111122111111212212212211111111111111111111", "positions_angstrom": [[3.212, 8.514, 14.208], [2.133, 7.517, 10.154], [2.143, 4.982, 9.842], [6.349, 4.383, 5.537], [6.773, 8.702, 9.391], [4.453, 6.259, 12.09], [1.647, 6.072, 11.028], [5.279, 7.46, 11.298], [3.03, 7.819, 5.89], [0.044, 4.913, 8.268], [0.089, 0.389, 9.567], [10.306, 2.531, 12.651], [0.819, -0.043, 12.037], [4.96, 4.874, 11.477], [4.3, 7.419, 14.734], [4.617, 9.996, 6.058], [5.6, 1.878, 5.544], [1.66, 4.864, 8.324], [2.139, 3.711, 7.292], [2.857, 6.345, 12.14], [7.954, 7.117, 11.3], [8.084, 2.54, 10.419], [2.439, 8.772, 9.21], [7.954, 4.515, 5.802], [6.615, 7.366, 10.384], [3.749, 8.804, 8.238], [10.024, 2.492, 7.223], [2.183, 3.877, 5.671], [7.241, 2.473, 9.046], [4.959, 3.397, 7.617], [4.951, 6.396, 13.614], [1.268, 3.072, 12.122], [3.728, 3.622, 5.241], [8.817, 10.15, 5.938], [9.662, 0.844, 5.206], [1.021, 2.878, 5.076], [1.15, 9.013, 8.236], [7.201, 3.596, 11.354], [6.502, 6.372, 9.096], [2.187, 6.271, 7.729], [1.011, 4.654, 11.89], [5.55, 3.37, 11.506], [5.723, 0.973, 8.016], [9.51, 8.49, 9.737], [2.583, 10.149, 10.124], [6.803, 7.678, 8.088], [1.872, 5.429, 5.262], [10.202, 9.527, 8.72], [5.679, 7.827, 6.92], [3.617, 6.335, 15.75], [5.149, 3.364, 5.989], [10.038, 2.383, 5.595], [9.385, 9.998, 7.439], [8.171, 4.303, 7.417], [5.798, 0.552, 6.434], [4.98, 2.591, 10.169], [9.48, 3.697, 8.165], [8.848, 3.365, 5.055], [1.739, 2.128, 10.865], [4.233, 8.568, 6.724], [9.426, 7.924, 11.245], [9.388, 3.265, 9.759], [7.244, 10.468, 6.054], [8.555, 5.945, 5.285], [9.135, 7.288, 6.004], [5.217, 2.544, 12.81], [5.666, 2.414, 8.714], [8.223, 7.359, 7.363], [0.26, 7.228, 6.182], [1.817, 6.752, 6.218], [8.934, 8.699, 5.203], [1.316, 0.558, 10.634], [0.9, 1.134, 23.306], [3.266, 6.234, 17.696], [3.495, 2.884, 22.221], [7.877, 9.055, 18.474], [8.743, 6.384, 22.198], [8.732, 2.971, 20.101], [2.378, 4.633, 21.925], [8.762, 1.3, 17.546], [7.623, 4.635, 21.913], [7.172, 4.936, 16.902], [4.866, 2.888, 23.694], [7.308, 9.878, 23.731], [6.16, 1.132, 23.317], [8.988, 10.026, 19.877], [3.496, 6.386, 22.218], [7.562, 1.309, 15.826], [8.741, 9.884, 22.197], [2.052, 2.882, 23.742], [3.907, 8.19, 17.887], [9.092, 8.05, 17.282], [3.929, 1.124, 17.903], [6.16, 4.634, 23.314], [10.11, 2.884, 23.673], [0.904, 4.632, 23.308], [6.698, 7.631, 19.083], [5.986, 2.829, 19.329], [0.036, 4.352, 15.144], [4.905, 1.14, 21.736], [4.905, 8.134, 21.734], [7.309, 6.384, 23.729], [2.051, 6.384, 23.734], [5.531, 0.957, 15.335], [7.624, 8.133, 21.91], [10.152, 1.137, 21.716], [6.826, 3.23, 16.077], [10.192, 7.597, 14.726], [10.153, 8.138, 21.718], [8.252, 1.224, 11.327], [8.937, 2.074, 14.595], [6.162, 8.132, 23.313], [4.754, 4.32, 19.526], [7.308, 2.885, 23.731], [0.904, 8.135, 23.305], [3.853, 6.388, 19.9], [3.493, 9.887, 22.217], [4.864, 9.887, 23.689], [3.493, 2.717, 20.084], [2.05, 9.885, 23.738], [2.211, 2.28, 18.259], [9.149, 6.395, 20.138], [4.942, 1.139, 19.631], [1.855, 2.322, 16.324], [10.111, 6.385, 23.672], [4.864, 6.386, 23.694], [0.583, 3.234, 18.998], [4.918, 8.24, 19.64], [8.917, 4.863, 17.771], [0.529, 2.453, 14.852], [1.338, 6.469, 17.853], [9.726, 4.618, 19.601], [8.741, 2.885, 22.198], [9.746, 1.389, 19.235], [2.377, 1.136, 21.923], [10.152, 4.632, 21.72], [7.21, 9.836, 16.693], [2.379, 8.138, 21.924], [4.903, 4.639, 21.735], [5.992, 10.067, 18.926], [10.108, 9.89, 23.671], [7.624, 1.134, 21.919], [3.721, 9.875, 20.164], [9.355, 0.617, 12.997], [5.574, 8.282, 15.26], [10.232, 6.162, 16.366], [5.51, 5.375, 17.926], [1.054, 8.885, 13.681], [9.018, 4.909, 13.132], [1.046, 0.678, 18.77], [2.101, 2.809, 13.512], [0.299, 0.274, 14.488], [0.915, 8.576, 19.454], [3.264, 4.202, 18.053], [9.339, 8.978, 12.455], [7.794, 10.368, 14.131], [0.154, 6.873, 11.526], [5.439, 0.0, 12.932], [7.836, 6.102, 15.476], [4.97, 9.926, 16.74], [4.202, 3.253, 15.151], [8.079, 8.355, 15.23]]}, "run_times": ["melt and quench of 2 cells with the learned potential PET-MAD, 64 runs (162 atoms): 2,029 to 4,530 s each on 4 vCPUs (AMD EPYC, Intel Xeon).", "r²SCAN relaxation, 128 runs (162 atoms): 105 to 1,453 s each on 16 vCPUs (AMD EPYC, Intel Xeon).", "HSE06 single point, 4 runs (162 atoms): 361 to 460 s each on 16 vCPUs (AMD EPYC)."]}